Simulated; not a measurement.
{"formula": "Fe2TcCl8", "space_group": "C2/m", "property": "orbital make-up of the electronic states", "method": {"name": "r²SCAN+U+rVV10 (U = 2.5 eV on Fe), with Löwdin's projections of the states", "program": "our DFT code", "known_error": "In our tests on eleven compounds of Cr to Ni, VASP's U, which acts on other orbitals than our DFT code's, gave the d states 1 to 9 points more of the valence edge, in one made the lowest empty state another band's, and moved the d states' centre up by up to 0.4 eV and the anion's p down by up to 0.6 in the five where those were compared, while another choice of orbitals often changes a share by 10 to 60% of itself."}, "notes": ["Our DFT code projects the states on free atoms' orbitals, made orthogonal by Löwdin's method, and our own script averages over energy, so counts and shares are approximate.", "A shell's centre is the mean energy of the middle 80% of its filled states, over all its element's atoms, and its marks are the means around their 10% and 90% points. Its count includes its share of the bonds, so a formally empty shell has one too.", "Energies are from the valence-band top, and states are counted down to −12 eV, or −17 for Cl 3p. A shell may have gaps between its marks, so its centre is a mean and needn't be a level. Weight in a distant band can pull a mark far out, and the centre too.", "The U lowers the filled states of the shell that it acts on and raises the empty ones, so these figures depend on its size.", "The shares of the highest filled and the lowest empty state are means over any states that are degenerate with them. Those within 0.3 eV can differ, since a flatter band nearby can outweigh that state.", "The rest of the states lies in shells that aren't named, such as most elements' outer s, or in no orbital, as between the atoms. Most metals' empty p shells aren't projected on, so their neighbours' counts and shares take in part of that weight.", "The remaining notes are on the crystal's structure and ground state.", "r²SCAN+U+rVV10 can choose the wrong magnetic order, or give one to a crystal that really has none."], "caution": "The crystal's structure or ground state is in some doubt; see the notes after the results.", "structure": {"cell": {"a": 13.226, "b": 6.961, "c": 5.985, "beta": 90.97}, "sites": [["Fe", "4i", 0.1651, 0, 0.4205], ["Tc", "2a", 0, 0, 0], ["Cl", "4i", 0.1564, 0, 0.8116], ["Cl", "4i", 0.3239, 0, 0.3254], ["Cl", "8j", 0.0644, 0.2413, 0.2423]], "relaxed_in": "r²SCAN+U+rVV10 (U = 2.5 eV on Fe)", "starting_structure": "a calculated one from the Alexandria database"}, "values": {"filled_shells": {"Fe 3d": {"electrons_per_atom": 6.2, "centre_eV": -3.75, "lower_mark_eV": -5.5, "upper_mark_eV": -0.5}, "Tc 4d": {"electrons_per_atom": 5.2, "centre_eV": -3.51, "lower_mark_eV": -5.4, "upper_mark_eV": -0.9}, "Cl 3p": {"electrons_per_atom": 5.4, "centre_eV": -2.82, "lower_mark_eV": -5.1, "upper_mark_eV": -1.0}}, "shares_within_0.3_eV_of_the_valence_band_top_percent": {"Fe 3d": 79, "Cl 3p": 17, "Tc 4d": 2, "the rest": 2}, "shares_within_0.3_eV_of_the_conduction_band_bottom_percent": {"Tc 4d": 75, "Cl 3p": 18, "Fe 3d": 5, "the rest": 2}, "shares_of_the_highest_filled_state_percent": {"Fe 3d": 81, "Cl 3p": 17, "the rest": 1}, "shares_of_the_lowest_empty_state_percent": {"Tc 4d": 72, "Cl 3p": 15, "Fe 3d": 9, "the rest": 4}}, "ground_state": {"method": "r²SCAN+U+rVV10", "program": "our DFT code", "energy_above_hull_meV_per_atom": 101, "magnetic_order": "antiferromagnetic"}, "notes_on_the_results": {"notes": ["The remaining notes are on the crystal's structure and ground state.", "The crystal's relaxation moved far from the starting structure.", "The electrons with a U may settle in several states, and this is the lowest that a search found in this cell.", "The crystal has moments on Tc, which has no U, and in our tests on such compounds the gap in r²SCAN+U+rVV10 was typically a third of HSE06's."]}, "run_times": {"this_property": ["Our DFT code, r²SCAN+U+rVV10 single point with density of states (22 atoms, 4×4×4 k-mesh, 9×9×9 k-mesh for the density of states, spin-polarised): 3.5 min on 16 vCPUs (Intel Xeon)."]}}